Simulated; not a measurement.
{"formula": "ScNiSi3", "space_group": "Cmmm", "property": "optical response and colour of a metal", "method": {"name": "r²SCAN", "program": "dft", "known_error": "In our tests on 21 metals, its reflectance near 633 nm missed the measured one by 4 percentage points in the median, but by 19 to 28 in copper, TiN and AuAl₂, and in an earlier test by 38 in VN."}, "notes": ["The spectrum is that of independent particles, without local fields or spin–orbit coupling. The free electrons' damping isn't calculated, but taken as 0.1 eV. The transitions between bands are smeared by 0.1 eV, and their lifetimes, which would smooth peaks and dips, are left out.", "A reflectance is a flat surface's at normal incidence, and the colour is that of its mirror reflection in daylight. They and ε are means over polarisations. The film is free-standing and has that mean ε, and the sunlight is AM1.5G. The sphere is far smaller than the wavelength, and a value for a range is a mean over photon energy.", "The lowest plasmon is taken as the first energy at which ε₁ rises through zero with an ε₂ under 2, or under 5 if that zero is sharp. The strongest peak of energy loss can lie far higher. Over 8 eV ε₁ often grazes zero, so the plasmon can be many eV wide, and another zero could have counted. Its energy hasn't been tested against measurement."], "values": {"unscreened_plasma_energy_of_free_electrons_eV": 4.2, "least_unscreened_plasma_energy_over_polarisations_eV": 2.58, "polarisation_of_plasmon_and_onset": "along a", "lowest_plasmon_eV": 18.28, "interband_onset_eV": null, "reflectance_percent": {"450 nm": 51, "550 nm": 52, "633 nm": 52, "650 nm": 52}, "permittivity_at_633_nm": {"ε1": 6.4, "ε2": 22}, "interband_ε2": {"0.5 eV": 35, "0.75 eV": 23, "1 eV": 18, "1.25 eV": 20, "1.5 eV": 20, "2 eV": 21, "3 eV": 18, "5 eV": 12}, "colour_CIELAB": {"L*": 77, "a*": 0, "b*": 0, "C*": 0}, "sunlight_absorbed_by_an_opaque_piece_percent": 46, "daylight_through_a_10_nm_film_percent": 21, "width_of_hyperbolic_range_eV": 0.0, "absorption_of_a_small_sphere_in_water_um2_per_um3": {"400 to 700 nm": 12, "700 to 1350 nm": 5.0}, "mean_interband_ε2_from_800_to_2500_nm": 22}, "structure": {"cell": {"a": 3.84, "b": 20.582, "c": 3.816}, "sites": [["Sc", "4i", 0, 0.1697, 0], ["Ni", "4j", 0, 0.3877, 0.5], ["Si", "4i", 0, 0.443, 0], ["Si", "4j", 0, 0.0573, 0.5], ["Si", "4j", 0, 0.2817, 0.5]], "relaxed_in": "r²SCAN", "starting_structure": "a calculated one from the Materials Project"}, "ground_state": {"method": "r²SCAN", "program": "dft", "energy_above_hull_meV_per_atom": 0, "magnetic_order": "none"}, "notes_on_the_results": {"notes": ["The free electrons' plasma energy is 4.20 eV (4.9 along a, 2.6 along b and 4.7 along c). The plasmon is given for light polarised along a, where the crystal conducts best. That polarisation's ε₁ first rises through zero at 1.20 eV, but with an ε₂ of 22 that is too damped to count as a plasmon. The lowest zero that is sharp, or has little loss, is the plasmon at 18.28 eV.", "Up to 8 eV, the mean ε₂ of the transitions between bands has a local peak of 22 at 1.8 eV. For light polarised along a, the ε₂ of the transitions between bands is already over 1 at 0.3 eV, the lowest energy that is looked at, so no onset is given. A clear window, in which it stays under 1 just above the plasmon, is looked for only where the plasmon lies under 5 eV.", "At 633 nm, depending on the polarisation, it reflects 53% along a, 48% along b and 53% along c, a contrast of 5 points.", "The absorption of a small sphere of it in water has no strong, clear peak between 0.5 and 5 eV, but rises to 42 μm² per μm³ by 5 eV. The sphere's plasmon needs ε₁ near −3.5 and a small ε₂.", "From 2.29 eV to 4.64 eV, ε₁ is negative for one polarisation and positive for another, and that is the widest of several such stretches. But to count as hyperbolic it has to be larger in size than ε₂ in both, and no such range is 0.05 eV wide. Within that stretch it comes nearest at 3.08 eV, where ε is −1.3 + 18i along a, 4.2 + 18i along b and −3.1 + 14i along c."]}, "run_times": {"this_property": ["r²SCAN single point with independent-particle optics (10 atoms, 480 k-points, 67 empty bands): 6.8 min on 4 vCPUs (AMD EPYC)."]}}